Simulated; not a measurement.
{"formula": "InGaBi", "space_group": "P2_1/m", "property": "optical response and colour of a metal", "method": {"name": "r²SCAN+rVV10", "program": "dft", "known_error": "In our tests on 21 metals, its reflectance near 633 nm missed the measured one by 4 percentage points in the median, but by 19 to 28 in copper, TiN and AuAl₂, and in an earlier test by 38 in VN."}, "notes": ["The spectrum is that of independent particles, without local fields or spin–orbit coupling. The free electrons' damping isn't calculated, but taken as 0.1 eV. The transitions between bands are smeared by 0.1 eV, and their lifetimes, which would smooth peaks and dips, are left out.", "A reflectance is a flat surface's at normal incidence, and the colour is that of its mirror reflection in daylight. They and ε are means over polarisations. The film is free-standing and has that mean ε, and the sunlight is AM1.5G. The sphere is far smaller than the wavelength, and a value for a range is a mean over photon energy.", "The lowest plasmon is taken as the first energy at which ε₁ rises through zero with an ε₂ under 2, or under 5 if that zero is sharp. The strongest peak of energy loss can lie far higher. Over 8 eV ε₁ often grazes zero, so the plasmon can be many eV wide, and another zero could have counted. Its energy hasn't been tested against measurement."], "caution": "The crystal's structure or ground state is in some doubt; see the notes after the results.", "structure": {"cell": {"a": 4.311, "b": 5.485, "c": 6.782, "beta": 104.28}, "sites": [["In", "2e", 0.1497, 0.25, 0.1104], ["Ga", "2e", 0.8281, 0.25, 0.4273], ["Bi", "2e", 0.4573, 0.25, 0.7288]], "relaxed_in": "r²SCAN+rVV10", "starting_structure": "a calculated one from the Alexandria database"}, "values": {"unscreened_plasma_energy_of_free_electrons_eV": 6.95, "least_unscreened_plasma_energy_over_polarisations_eV": 6.53, "polarisation_of_plasmon_and_onset": "in the direction in which the crystal conducts best", "lowest_plasmon_eV": 12.76, "interband_onset_eV": null, "reflectance_percent": {"450 nm": 81, "550 nm": 78, "633 nm": 77, "650 nm": 76}, "permittivity_at_633_nm": {"ε1": -26, "ε2": 33}, "interband_ε2": {"0.5 eV": 122, "0.75 eV": 65, "1 eV": 60, "1.25 eV": 65, "1.5 eV": 46, "2 eV": 32, "3 eV": 11, "5 eV": 3.2}, "plasmonic_quality_−ε1/ε2_at_633_nm": 0.77, "colour_CIELAB": {"L*": 91, "a*": 0, "b*": -2, "C*": 2}, "sunlight_absorbed_by_an_opaque_piece_percent": 20, "daylight_through_a_10_nm_film_percent": 11, "width_of_hyperbolic_range_eV": 0.0, "absorption_of_a_small_sphere_in_water_um2_per_um3": {"400 to 700 nm": 6.3, "700 to 1350 nm": 2.2}, "mean_interband_ε2_from_800_to_2500_nm": 66}, "ground_state": {"method": "r²SCAN+rVV10", "program": "dft", "energy_above_hull_meV_per_atom": 83, "magnetic_order": "none"}, "notes_on_the_results": {"notes": ["The free electrons' plasma energy is 6.95 eV (7.5 along b, 6.8 at 11° from a and 6.5 at 25° from c). The plasmon is given for light polarised in the direction in which the crystal conducts best. With the transitions between bands, the lowest plasmon lies at 12.76 eV, where that polarisation's ε₁ rises through zero and ε₂, with the free electrons' part, is 0.31.", "For light polarised in the direction in which the crystal conducts best, the ε₂ of the transitions between bands is already over 1 at 0.3 eV, the lowest energy that is looked at, so no onset is given. A clear window, in which it stays under 1 just above the plasmon, is looked for only where the plasmon lies under 5 eV.", "At 633 nm, by axis, ε is −38 + 29i at 30° from c, −20 + 39i at 44° from a and −19 + 32i along b. Depending on the polarisation, the reflectance runs from 73 to 84%, a contrast of 11 points.", "The absorption of a small sphere of it in water has no strong, clear peak between 0.5 and 5 eV, but rises to 132 μm² per μm³ by 5 eV. The sphere's plasmon needs ε₁ near −3.5 and a small ε₂.", "The remaining notes are on the crystal's structure and ground state.", "The crystal's relaxation moved far from the starting structure."]}, "run_times": {"this_property": ["r²SCAN+rVV10 single point with independent-particle optics (6 atoms, 400 k-points, 200-point k-mesh for the optics, 87 bands, k·p interpolation between the k-points): 66 s on 4 vCPUs (AMD EPYC)."]}}